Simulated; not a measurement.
{"formula": "KOsF6", "space_group": "R-3", "property": "refractive index and optical absorption", "method": {"name": "r²SCAN by independent particles, moved to HSE06's gap, without excitons, local fields, phonons or spin–orbit coupling", "program": "dft", "known_error": "We have no test on magnets, and in our tests on 54 other crystals with direct gaps over 1.2 eV, it missed the refractive index measured below the gap by 3% on average."}, "notes": ["In a magnet one shift for all transitions is crude, and those within an ion's own shell, which colour many such crystals, are missing. If p, d or f levels of Os form a band edge, spin–orbit coupling mixes them, which can brighten a weak or forbidden transition, though not one that parity forbids.", "Spin–orbit coupling, which is left out, may change the gap and this spectrum.", "The onsets share the error of HSE06's gap. In our one test on a magnet of a 4d or 5d metal HSE06's gap was about 2 eV wider than the measured one, and in 44 magnetic insulators of 3d metals it missed by 0.7 eV on average.", "The remaining notes are on the crystal's structure and ground state.", "With spin–orbit coupling a gap in r²SCAN is usually too narrow, so it needn't be nearer the real one than the gap without.", "The magnetic orders were compared without spin–orbit coupling, which is strong on Os, and can change which is lowest.", "r²SCAN can choose the wrong magnetic order, or give one to a crystal that really has none."], "caution": "The crystal's structure or ground state is in some doubt; see the notes after the results.", "structure": {"cell": {"a": 7.423, "c": 7.359}, "sites": [["K", "3a", 0, 0, 0], ["Os", "3b", 0, 0, 0.5], ["F", "18f", 0.0627, 0.2284, 0.6529]], "relaxed_in": "r²SCAN", "starting_structure": "a measured one from the Crystallography Open Database"}, "values": {"refractive_index_at_long_wavelengths": 1.6, "electronic_permittivity": 2.55, "refractive_index_at_589_nm": 1.62, "refractive_index_at_589_nm_by_polarisation": {"across c": 1.61, "along c": 1.63}, "birefringence_at_long_wavelengths": 0.021, "birefringence_at_589_nm": 0.021, "abbe_number": 39, "onset_of_direct_absorption_at_1_per_μm_eV": 3.82, "onset_above_band_gap_eV": 0.0, "onset_of_direct_absorption_at_10_per_μm_eV": 3.85, "direct_absorption_at_589_nm_per_μm": 0, "efficiency_of_an_ideal_solar_cell_0.5_μm_thick_by_direct_absorption_percent": 0.2}, "ground_state": {"method": "r²SCAN", "program": "dft", "energy_above_hull_meV_per_atom": 0, "magnetic_order": "antiferromagnetic"}, "notes_on_the_results": {"notes": ["Every transition is moved up by 1.55 eV, which makes the least direct gap 3.82 eV, as in HSE06. That is also its band gap.", "The transition across r²SCAN's least direct gap is weak: its Kane energy 2|p|²/m is 0.01 eV, as a mean over polarisations (0.02 across c and 0.01 along c). That is summed over the 2 transitions within about 0.03 eV of the lowest. No transition at that point up to 3.0 eV higher has a mean Kane energy of 1 eV. But absorption is strong just above that gap, so the transition across the least direct gap doesn't describe the edge.", "Up to 11 eV, the mean ε₂, smoothed, has peaks of 6.7 at 6.9 eV, 0.54 at 8.1 eV and 3.1 at 10.1 eV.", "The remaining notes are on the crystal's structure and ground state.", "Without a U, the gap in r²SCAN of a compound with moments on an open d shell can be several times too narrow."]}, "run_times": {"this_property": ["HSE06 single point with band energies (16 atoms, 50 k-points, bands at 2 k-points, spin-polarised): 38 s on 16 vCPUs (AMD EPYC).", "r²SCAN single point with independent-particle optics, 2 runs (16 atoms, 162 k-points, spin-polarised): 11 s (1 k-point for the optics, 34 empty bands) and 3.3 min (60 empty bands) on 16 vCPUs (AMD EPYC).", "Together these used 66 vCPU-minutes."]}}